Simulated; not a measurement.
{"formula": "AgZn2F5", "space_group": "Cmcm", "property": "electronic permittivity and Born charges", "method": {"name": "HSE06 perturbation theory, with the ions held, on the structure from r²SCAN", "program": "dft", "known_error": "In our tests of HSE06 on 19 crystals without moments, the electronic permittivity was typically 2% from the measured one, and at worst 35% too low."}, "notes": ["The indices and the reflectance, at normal incidence, hold well below the gap and above the vibrations, and the polarisability is by Clausius and Mossotti's relation. A single permittivity is a mean over directions, and the single index and the reflectance follow from the mean electronic permittivity. The principal indices are listed lowest first, and the birefringence is their spread.", "Tensors have x along a and y in the plane of a and b, and a Born tensor is that of the atom at its site's listed position, with a row for each direction of the field. An element's sites are numbered in the structure's order.", "The structure's stability wasn't tested in HSE06.", "The remaining notes are on the crystal's structure and ground state.", "r²SCAN puts Cu's and Ag's filled d levels too high, so such a compound's gap is typically 1 to 2 eV too narrow, and can close."], "values": {"electronic_permittivity": 2.42, "refractive_index": 1.56, "principal_refractive_indices": [1.553, 1.557, 1.562], "birefringence": 0.009, "reflectance_below_the_gap": 0.047, "electronic_polarisability_Å3_per_formula_unit": 7.91, "electronic_permittivity_tensor": [[2.44, 0, 0], [0, 2.41, 0], [0, 0, 2.42]], "born_charges_e": [{"site": "Ag", "mean": 1.34, "tensor": [[1.63, 0, 0], [0, 1.11, 0], [0, 0, 1.28]]}, {"site": "Zn", "mean": 2.3, "tensor": [[2.25, 0, 0], [0, 2.33, -0.04], [0, -0.02, 2.33]]}, {"site": "F1", "mean": -1.18, "tensor": [[-0.71, 0, 0], [0, -1.22, 0], [0, 0, -1.61]]}, {"site": "F2", "mean": -1.2, "tensor": [[-1.6, 0, 0], [0, -1.12, 0.17], [0, 0.16, -0.9]]}, {"site": "F3", "mean": -1.18, "tensor": [[-1.11, 0, 0], [0, -1.15, -0.08], [0, -0.04, -1.26]]}]}, "structure": {"cell": {"a": 3.978, "b": 10.273, "c": 10.075}, "sites": [["Ag", "4c", 0, 0.0649, 0.25], ["Zn", "8f", 0, 0.3576, 0.061], ["F", "4c", 0, 0.3036, 0.25], ["F", "8f", 0, 0.1742, 0.5335], ["F", "8f", 0, 0.4533, 0.6162]], "relaxed_in": "r²SCAN", "starting_structure": "a calculated one from the Alexandria database"}, "ground_state": {"method": "r²SCAN", "program": "dft", "energy_above_hull_meV_per_atom": 34, "magnetic_order": "none"}, "run_times": {"this_property": ["HSE06 single point (16 atoms, 24 k-points): 10 s on 16 vCPUs (AMD EPYC).", "HSE06 DFPT permittivity and Born charges with their ground state (16 atoms, 24 k-points, further k-points of its own for the field's response): 3.2 min on 16 vCPUs (Intel Xeon).", "Together these used 54 vCPU-minutes."]}}